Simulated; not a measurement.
{"conductor": "Al3Sc (L12)", "space_group": "Pm-3m (221)", "shape": "a free-standing (100) film with both faces ending in Al", "atoms_in_the_bare_cut's_repeat": "Al8Sc2", "cover_on_the_upper_face": "F", "nominal_thickness_nm_at_r²SCAN's_lattice": 1.02, "series": ["The (100) films of Al3Sc (L12) with both faces ending in Al, with F on the upper face", "Covers on the 1.02 nm (100) film of Al3Sc (L12) with both faces ending in Al"], "about": "The ballistic conductance counts the channels that are open along the current, with the atoms at rest. It's the most that this perfect periodic structure could pass, with ideal contacts, and isn't a resistivity: a real line conducts far less once it's longer than a mean free path, and roughness can scatter its surface's states most.", "method": "Plane-wave PAW DFT in VASP, in r²SCAN, PBEsol and RPBE, at 450 eV, with the datasets F, Al and Sc_sv, about 13 Å of vacuum and no dipole correction. The structure is r²SCAN's, and in PBEsol and RPBE it's scaled evenly to that method's own bulk volume, without being relaxed again. The self-consistent run, which gives the work function, has a Gaussian smearing of 0.06 eV, and k-points that span 60 Å or more. In its fixed potential we took the bands and their slopes at 1060 k-points in r²SCAN, on a mesh that is 3 times as fine near the Fermi level. Our own script then continued each level linearly across its cell of that mesh, found the chemical potential at 300 K, and averaged the number of open channels over the electrons' energies. The bulk's values are calculated likewise, along the same direction. The nominal thickness is that of a layer that holds the conductor's atoms at the bulk's mean volume for an atom. The adsorption energy is over the bare film and half of a molecule of F2, at 0 K and with no zero-point energy, so a negative one binds. 1 fΩ m² is 10⁻¹⁵ Ω m², and one quantum is 77.5 µS.", "structure_found_by": "It's a flat cut through the crystal. It keeps r²SCAN's bulk lattice along its plane, in the shortest repeat. PBEsol relaxed all its atoms, both as cut and from a shaken start with no symmetry. The shaken one ended no lower, to within 5 meV, so r²SCAN then relaxed the other. Longer repeats and other packings weren't searched, so it needn't be the lowest form, and a real film might reconstruct or break up. One F atom in each repeat was then set on the upper face at 6 places in turn, and the whole film was shaken and relaxed in PBEsol. Those ended up to 0.13 eV apart, and r²SCAN relaxed the lowest, in any symmetry that it nearly had and that cost it no energy. It did the same for the next that was over 0.02 eV higher, and this is the lower of the two. Other coverages, other orders and starts beneath the face weren't tried. The cover has one atom in each repeat of the bare film, or 6.0 per nm². It's perfectly ordered, so it changes the bands but scatters nothing. Its atoms lie 4.1 Å apart, in rows that are 4.1 Å apart and run at 0° to [010] and 45° to [011]. r²SCAN's relaxation has 0.1 eV of smearing, and k-points that span 40 Å or more. With those it also tried a start with parallel moments and one with mixed signs. No moment of 0.1 μB stayed that lowers the cell by 3 meV, so the final runs start with no spin.", "tests": "Our sums gave free electrons' exact conductance within 1% in one, two and three dimensions, but they can miscount at a node or a small gap, usually upwards, unless the mesh there is very fine. Several metals' bulk conductances are within about 1% of those that a second code, our DFT code, gave by another method, and CoSi's and CuAl2's within 3%. A finer mesh moved most tested bulks' by at most about 1%. In seven films, of Cu, Ru, Mo, NiAl, MoP, CoSi and NbAs, a cutoff of 600 eV, 5 Å more vacuum, denser k-points or a finer mesh for the bands moved r²SCAN's conductance by at most 1.1%, its excess energy by 0.4% and its work function by 0.03 eV (0.7%). ", "lab_check": "The conductance hasn't been checked against measurements. The work functions missed our check, on 24 clean faces of ten elements, in films of 1.5 nm or more, against Derry, Kern and Worth's recommended values (as arXiv:1902.07811 quotes them). On average r²SCAN's were 0.28 eV (5.9%) off, PBEsol's 0.20 eV (4.2%) and RPBE's 0.41 eV (8.7%), mostly too low, where our mark was 5%. Their changes between faces were 38 to 43% off, against a mark of 35%, though about 89% had the right sign.", "results": {"r²SCAN": {"ballistic_conductance_along": {"[010]": {"in_quanta_of_2e2_over_h_per_nm_of_width": 5.46, "per_area_of_the_cross_section_per_fOhm_m2": 0.414, "the_bulk's_per_fOhm_m2": 0.581, "over_the_bulk's": 0.713, "over_the_bare_film's": 0.788, "quanta_with_the_chemical_potential_shifted_by_eV": {"-0.2": 6.44, "-0.1": 5.95, "+0.1": 4.64, "+0.2": 5.38}, "conductivity_over_the_bulk's_if_all_states_had_one_lifetime": 0.452}, "[011]": {"in_quanta_of_2e2_over_h_per_nm_of_width": 5.0, "per_area_of_the_cross_section_per_fOhm_m2": 0.379, "the_bulk's_per_fOhm_m2": 0.571, "over_the_bulk's": 0.663, "over_the_bare_film's": 0.712, "quanta_with_the_chemical_potential_shifted_by_eV": {"-0.2": 5.84, "-0.1": 5.47, "+0.1": 4.49, "+0.2": 5.59}, "conductivity_over_the_bulk's_if_all_states_had_one_lifetime": 0.493}}, "density_of_states_at_the_chemical_potential_per_eV_and_atom_of_the_conductor": 0.473, "the_bulk's_density_of_states": 0.291, "mean_of_the_two_faces'_work_functions_eV": 4.21, "adsorption_energy_eV_per_atom": -4.41}, "PBEsol": {"lengths_scaled_by": 0.9967, "ballistic_conductance_along": {"[010]": {"in_quanta_of_2e2_over_h_per_nm_of_width": 5.37, "per_area_of_the_cross_section_per_fOhm_m2": 0.408, "the_bulk's_per_fOhm_m2": 0.584, "over_the_bulk's": 0.698, "over_the_bare_film's": 0.784, "quanta_with_the_chemical_potential_shifted_by_eV": {"-0.2": 6.48, "-0.1": 5.96, "+0.1": 4.71, "+0.2": 5.59}, "conductivity_over_the_bulk's_if_all_states_had_one_lifetime": 0.446}, "[011]": {"in_quanta_of_2e2_over_h_per_nm_of_width": 4.86, "per_area_of_the_cross_section_per_fOhm_m2": 0.37, "the_bulk's_per_fOhm_m2": 0.576, "over_the_bulk's": 0.642, "over_the_bare_film's": 0.699, "quanta_with_the_chemical_potential_shifted_by_eV": {"-0.2": 5.89, "-0.1": 5.49, "+0.1": 4.49, "+0.2": 5.74}, "conductivity_over_the_bulk's_if_all_states_had_one_lifetime": 0.483}}, "density_of_states_at_the_chemical_potential_per_eV_and_atom_of_the_conductor": 0.517, "the_bulk's_density_of_states": 0.31, "mean_of_the_two_faces'_work_functions_eV": 4.23, "adsorption_energy_eV_per_atom": -4.21}, "RPBE": {"lengths_scaled_by": 1.0122, "ballistic_conductance_along": {"[010]": {"in_quanta_of_2e2_over_h_per_nm_of_width": 5.37, "per_area_of_the_cross_section_per_fOhm_m2": 0.402, "the_bulk's_per_fOhm_m2": 0.574, "over_the_bulk's": 0.7, "over_the_bare_film's": 0.747, "quanta_with_the_chemical_potential_shifted_by_eV": {"-0.2": 6.41, "-0.1": 6.0, "+0.1": 4.86, "+0.2": 5.86}, "conductivity_over_the_bulk's_if_all_states_had_one_lifetime": 0.461}, "[011]": {"in_quanta_of_2e2_over_h_per_nm_of_width": 4.84, "per_area_of_the_cross_section_per_fOhm_m2": 0.363, "the_bulk's_per_fOhm_m2": 0.562, "over_the_bulk's": 0.646, "over_the_bare_film's": 0.669, "quanta_with_the_chemical_potential_shifted_by_eV": {"-0.2": 5.9, "-0.1": 5.52, "+0.1": 4.6, "+0.2": 6.02}, "conductivity_over_the_bulk's_if_all_states_had_one_lifetime": 0.491}}, "density_of_states_at_the_chemical_potential_per_eV_and_atom_of_the_conductor": 0.533, "the_bulk's_density_of_states": 0.328, "mean_of_the_two_faces'_work_functions_eV": 4.14, "adsorption_energy_eV_per_atom": -3.97}}, "agreement_on_the_conductance_per_area": {"[010]": {"range_across_methods_as_percent_of_their_mean": 3, "it_is": "below the bulk's in every method"}, "[011]": {"range_across_methods_as_percent_of_their_mean": 4, "it_is": "below the bulk's in every method"}}, "inside_the_film": {"about": "In r²SCAN. The shares of the conductance along [010] weigh each state by its projections on the atoms' spheres, which favour d orbitals.", "layers": 5, "spacings_of_the_top_layers_in_the_bulk_and_here_A": [[2.043, 2.01], [2.043, 2.041], [2.043, 2.053]], "the_cover": {"atoms_per_nm2": 6.0, "height_over_the_conductor's_highest_atom_A": 1.27, "bonds_within_1.25_times_its_shortest_A": {"Al": [1.89, 1.89]}, "percent_of_the_conductance": 3.7}, "percent_of_the_conductance_by_layer_from_the_top": [["Al2", 15.4], ["AlSc", 32.6], ["Al2", 9.4], ["AlSc", 27.2], ["Al2", 11.7]]}, "structure_in_r²SCAN": {"repeat_A": [[4.0866, 0.0, 0.0], [0.0, 4.0866, 0.0]], "currents'_directions": {"[010]": [1.0, 0.0, 0.0], "[011]": [0.707, 0.707, 0.0]}, "atoms_A": [["Al", 2.168, 4.211, 7.366], ["Al", 0.127, 2.166, 7.366], ["Al", 2.165, 2.162, 9.391], ["Sc", 0.123, 4.207, 9.443], ["Al", 2.165, 4.198, 11.47], ["Al", 0.113, 2.163, 11.47], ["Al", 2.172, 2.17, 13.511], ["Sc", 0.115, 4.199, 13.511], ["Al", 2.151, 4.121, 15.521], ["Al", 0.036, 2.148, 15.521], ["F", -1.065, -1.067, 16.787]]}, "run_times": ["r²SCAN relaxation of a bulk crystal, in VASP, 3 runs (1 to 4 atoms): 12 to 28 s each on 16 vCPUs (AMD EPYC).", "r²SCAN bands of a bulk crystal, in VASP (4 atoms): 249 s on 32 vCPUs (Intel Xeon).", "PBEsol relaxation of a bulk crystal, in VASP, 4 runs (1 to 4 atoms): 6 to 19 s each on 16 vCPUs (AMD EPYC).", "PBEsol bands of a bulk crystal, in VASP (4 atoms): 132 s on 32 vCPUs (AMD EPYC).", "RPBE relaxation of a bulk crystal, in VASP, 4 runs (1 to 4 atoms): 6 to 17 s each on 16 vCPUs (AMD EPYC).", "RPBE bands of a bulk crystal, in VASP (4 atoms): 50 s on 32 vCPUs (AMD EPYC).", "PBEsol relaxation of a film, in VASP, 10 runs (10 to 11 atoms): 41 to 1,066 s each on 16 vCPUs (AMD EPYC, Intel Xeon).", "r²SCAN relaxation of a film, in VASP, 3 runs (10 to 11 atoms): 223 to 829 s each on 16 vCPUs (AMD EPYC, Intel Xeon).", "r²SCAN single point of a film, in VASP, 7 runs (10 to 11 atoms): 138 to 496 s each on 16 vCPUs (AMD EPYC, Intel Xeon).", "r²SCAN bands of a film, in VASP, 2 runs (10 to 11 atoms): 2,271 to 3,291 s each on 16 vCPUs (AMD EPYC).", "r²SCAN single point of a bulk crystal, in VASP, 2 runs (1 to 4 atoms): 20 to 131 s each on 16 vCPUs (AMD EPYC).", "PBEsol bands of a film, in VASP, 2 runs (10 to 11 atoms): 917 to 4,646 s each on 16 vCPUs (AMD EPYC).", "PBEsol single point of a bulk crystal, in VASP, 2 runs (1 to 4 atoms): 5 to 25 s each on 16 vCPUs (AMD EPYC).", "RPBE bands of a film, in VASP, 2 runs (10 to 11 atoms): 976 to 1,388 s each on 16 vCPUs (AMD EPYC).", "RPBE single point of a bulk crystal, in VASP, 2 runs (1 to 4 atoms): 37 to 124 s each on 16 vCPUs (AMD EPYC).", "PBEsol relaxation of a film, in VASP, which ended unfinished (11 atoms): 1,195 s on 16 vCPUs (AMD EPYC).", "r²SCAN relaxation of a molecule, in VASP, 2 runs (2 atoms): 22 to 31 s each on 16 vCPUs (AMD EPYC).", "r²SCAN single point of a molecule, in VASP (2 atoms): 42 s on 16 vCPUs (AMD EPYC).", "PBEsol single point of a film, in VASP (10 atoms): 68 s on 16 vCPUs (AMD EPYC).", "PBEsol relaxation of a molecule, in VASP, 2 runs (2 atoms): 6 to 47 s each on 16 vCPUs (AMD EPYC).", "PBEsol single point of a molecule, in VASP (2 atoms): 12 s on 16 vCPUs (AMD EPYC).", "RPBE single point of a film, in VASP (10 atoms): 99 s on 16 vCPUs (AMD EPYC).", "RPBE relaxation of a molecule, in VASP, 2 runs (2 atoms): 8 to 17 s each on 16 vCPUs (AMD EPYC).", "RPBE single point of a molecule, in VASP (2 atoms): 12 s on 16 vCPUs (AMD EPYC)."]}